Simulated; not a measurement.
{"formula": "MnNi9Sb2", "space_group": "P4/mmm", "property": "electric field gradients and quadrupole couplings", "method": {"name": "r²SCAN", "program": "our DFT code", "known_error": "In our tests on 74 crystals, none a known magnet or with a U, 83 quadrupole couplings lay typically 10% from the measured ones, but small ones can be far off, and in four salts with nearly degenerate d orbitals Fe's Mössbauer splittings were mostly 1.6 to 3 times too large."}, "notes": ["The gradients are for atoms at rest. Vzz is the tensor's principal value of largest size. A coupling is the size of eQVzz/h, for the isotope's tabulated quadrupole moment Q (Stone, IAEA, INDC(NDS)-0833, 2021). A site's number counts its element's sites in the structure's order.", "Spin–orbit coupling is left out, which can move the gradients at and beside Sb. In our tests it moved some heavy elements' by next to nothing, and Bi's in Bi₂Se₃ by over half.", "The gradient at Ni1, Ni2, Ni3 and Ni4 is less sure than the known error says. In our repeats of gradients over 0.3 × 10²¹ V/m² that passed our other checks, our DFT code's and VASP's sizes differed by over a quarter at 17 of 48 sites of Ni and 12 of 44 of Ir, against 4% of all others.", "The gradients are those of the magnetic state, whose order, uneven filling of the orbitals or slight distortion can give a site a gradient or an asymmetry that the structure's symmetry forbids. Where it makes a site's atoms differ, the largest is given. An NQR line leaves out the hyperfine field of that order, which would split it.", "The remaining notes are on the crystal's structure and ground state.", "r²SCAN can give a metal moments that are too large, or that the real one lacks, and can choose the wrong order."], "caution": "Some of these results are doubtful; see the notes after them.", "structure": {"cell": {"a": 3.661, "c": 10.876}, "sites": [["Mn", "1a", 0, 0, 0], ["Ni", "1c", 0.5, 0.5, 0], ["Ni", "2e", 0, 0.5, 0.5], ["Ni", "2h", 0.5, 0.5, 0.3327], ["Ni", "4i", 0, 0.5, 0.1578], ["Sb", "2g", 0, 0, 0.3267]], "relaxed_in": "r²SCAN", "starting_structure": "a calculated one from the Alexandria database"}, "values": {"sites": {"Mn": {"Vzz_1e21_V_per_m2": 0.73, "asymmetry": 0.0, "isotope": "55Mn", "quadrupole_coupling_size_MHz": 5.79, "highest_NQR_line_MHz": 1.74}, "Ni1": {"Vzz_1e21_V_per_m2": 1.28, "asymmetry": 0.0, "isotope": "61Ni", "quadrupole_coupling_size_MHz": 5.01, "highest_NQR_line_MHz": 2.51}, "Ni2": {"Vzz_1e21_V_per_m2": -5.2, "asymmetry": 0.14, "isotope": "61Ni", "quadrupole_coupling_size_MHz": 20.4, "highest_NQR_line_MHz": 10.2}, "Ni3": {"Vzz_1e21_V_per_m2": -4.73, "asymmetry": 0.0, "isotope": "61Ni", "quadrupole_coupling_size_MHz": 18.5, "highest_NQR_line_MHz": 9.26}, "Ni4": {"Vzz_1e21_V_per_m2": 1.41, "asymmetry": 1.0, "isotope": "61Ni", "quadrupole_coupling_size_MHz": 5.52, "highest_NQR_line_MHz": 3.19}, "Sb": {"Vzz_1e21_V_per_m2": 2.5, "asymmetry": 0.0, "Vzz_axis": "along c", "isotope": "121Sb", "quadrupole_coupling_size_MHz": 32.9, "highest_NQR_line_MHz": 9.86}}}, "ground_state": {"method": "r²SCAN", "program": "our DFT code", "energy_above_hull_meV_per_atom": 25, "magnetic_order": "ferromagnetic", "kind_of_order_is_decided_in_this_method": false}, "notes_on_the_results": {"notes": ["By Löwdin's projections, Sb's p orbital along the axis of Vzz holds 1.21 electrons, and the two across it 1.22 each on average. These counts move charge from anions to cations, so they compare only between sites with like neighbours, and to about 0.03 electron. In our tests an imbalance of under 0.2 electron followed the gradient poorly.", "At Mn, Ni1, Ni2, Ni3 and Ni4, a coarser mesh of k-points may change the gradient by up to a quarter, or by 0.04 × 10²¹ V/m² where it is small.", "Where the asymmetry is near 1, Vzz's sign and axis say little.", "The remaining notes are on the crystal's structure and ground state.", "The magnetic order is undecided, since the lowest states are too close to rank with confidence."]}, "run_times": {"this_property": ["Our DFT code, r²SCAN single point with electric field gradients, 2 runs (12 atoms, spin-polarised): 43 s (588 k-points) and 2.0 min (1,296 k-points) on 16 vCPUs (AMD EPYC).", "Our DFT code, r²SCAN single point (12 atoms, 784 k-points, spin-polarised): 56 s on 16 vCPUs (AMD EPYC).", "Together these used 58 vCPU-minutes."]}}